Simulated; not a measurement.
{"formula": "NpIr2B2C", "space_group": "I4/mmm", "property": "magnetic ground state among collinear orders", "method": {"name": "r²SCAN", "program": "dft", "known_error": "On compounds of Ce, Yb and the actinides in our tests, it told rightly whether a magnet has a net moment or is an antiferromagnet in 29 of 41, and gave moments to 30 of 43 that have no magnetic order."}, "notes": ["The moments are spins alone, and a site's is that within a sphere whose radius is about 0.4 of its atom's shortest bond.", "The values with spin–orbit coupling rest on a further run, with no atom moved and the spins started along c. All the others leave it out. A small change in an actinide's spin doesn't show that the coupling matters little.", "The polarisation is averaged over about 0.1 eV.", "A partly filled 5f shell has several states in r²SCAN, and a calculation can end in one that is up to 0.1 eV per atom above the lowest, with another gap and another ranking of the magnetic orders. In our tests, r²SCAN's volumes for metals with moments on uranium, plutonium or americium ran from 6% too small to 15% too large.", "The moments on neptunium are the spins alone, without the orbital moment, which opposes the spin and is usually as large or larger. The real moments on neptunium, and their order, may be quite different, and in many such metals they vanish.", "DFT can miss strong correlation in the 5f bands of neptunium, so the real states at the Fermi level may be quite different.", "r²SCAN can give a metal moments that are too large, or that the real one lacks, and can choose the wrong order."], "caution": "Some of these results are doubtful; see the notes after them.", "structure": {"cell": {"a": 3.823, "c": 10.383}, "sites": [["Np", "2a", 0, 0, 0], ["Ir", "4d", 0, 0.5, 0.25], ["B", "4e", 0, 0, 0.3539], ["C", "2b", 0, 0, 0.5]], "relaxed_in": "r²SCAN", "starting_structure": "a calculated one from the Alexandria database"}, "values": {"magnetic_order": "ferromagnetic", "kind_of_order_is_decided_in_this_method": false, "net_moment_μB_per_formula_unit": 3.43, "magnetisation_T": 0.53, "site_moments_μB": {"Np": 3.31, "Ir": -0.06, "C": -0.09}, "spin_polarisation_at_fermi_level_percent": 44, "with_spin_orbit": {"sizes_of_spin_moments_μB": {"Np": 3.12}, "net_spin_moment_μB_per_formula_unit": 3.26}, "without_it_on_the_same_k_points": {"sizes_of_spin_moments_μB": {"Np": 3.3}, "net_spin_moment_μB_per_formula_unit": 3.38}, "list_of_orders_from_another_structure_or_filling": [{"order": "spins opposed in half of the Np–Np pairs at 3.81 Å and half at 5.88 Å", "energy_meV_per_magnetic_atom": -191}, {"order": "parallel spins", "energy_meV_per_magnetic_atom": 0}, {"order": "spins opposed in all of the Np–Np pairs at 3.81 Å and half at 5.88 Å", "energy_meV_per_magnetic_atom": 1.3}, {"order": "spins opposed in none of the Np–Np pairs at 3.81 Å and all at 5.88 Å", "energy_meV_per_magnetic_atom": 13.1}]}, "ground_state": {"method": "r²SCAN", "program": "dft", "energy_above_hull_meV_per_atom": 0}, "notes_on_the_results": {"notes": ["By their coarse meshes of k-points, the list's energies can be several meV off.", "The magnetic order is undecided, since an order that lay near or below parallel spins in rougher runs has no final run on this structure. The values are for the lowest that has one.", "This is the lowest state found from four collinear starts. The list's distances and energies, per Np, are from rougher runs with fewer k-points, on the structure to which parallel spins first relaxed. With the two compared states relaxed and with the full k-points, the best other state lies 21 meV per Np higher.", "Parallel spins gain 224 meV per Np by a distortion that changes the crystal's symmetry, to which an opposed order led. Much of that gain may come from another filling of the f orbitals, and not from the atoms' moves.", "A distortion to a lower symmetry strains the crystal by up to 0.3%, which is averaged out in the structure that is given.", "Another order, which lay 1.3 meV per Np above parallel spins in the rougher runs, has no final run on this state's structure. So their lead may be smaller.", "The list is from before parallel spins gained 224 meV per Np, so its differences hold much of that gain, and aren't couplings of the spins."]}}